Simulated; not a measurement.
{"formula": "SrAuZn3", "space_group": "I4mm", "property": "plasma frequency and Fermi velocity", "method": {"name": "r²SCAN", "program": "The DFT code and BoltzTraP2 26.3.1", "known_error": "In our tests on 28 metals, its plasma frequencies missed the measured ones by 13% in the median and were mostly too high, most of all in the magnets Fe and FeSn, at 1.7 and 2.6 times the measured."}, "notes": ["BoltzTraP2 interpolated the bands from 444 irreducible k-points. The sums over the Fermi surface are at 300 K, without spin–orbit coupling. The plasma frequency is Drude's, unscreened. All electrons are taken to have one mean free path λ, which isn't calculated. Correlations that make electrons heavier are left out."], "structure": {"cell": {"a": 4.332, "c": 10.983}, "sites": [["Sr", "2a", 0, 0, 0], ["Au", "2a", 0, 0, 0.3855], ["Zn", "2a", 0, 0, 0.6227], ["Zn", "4b", 0, 0.5, 0.2479]], "relaxed_in": "r²SCAN", "starting_structure": "a calculated one from the Alexandria database"}, "values": {"plasma_frequency_eV": 5.74, "rms_fermi_velocity_1e5_m_per_s": 7.1, "resistivity_times_mean_free_path_1e-16_ohm_m2": 11.6, "lowest_plasma_frequency_eV": 4.6, "highest_plasma_frequency_eV": 6.24, "resistivity_times_mean_free_path_along_best_axis_1e-16_ohm_m2": 9.6, "resistivity_times_mean_free_path_along_worst_axis_1e-16_ohm_m2": 20.0}, "ground_state": {"method": "r²SCAN", "program": "dft", "energy_above_hull_meV_per_atom": 33, "magnetic_order": "none"}, "notes_on_the_results": {"notes": ["The plasma frequency is 6.24 eV in the ab plane and 4.60 along c, with a root mean square of 5.74. On their own k-mesh, these sums have 0.52 states per eV and atom at the Fermi level.", "The resistivity times λ is 9.60 × 10⁻¹⁶ Ω m² in the ab plane and 20.0 along c, with a harmonic mean of 11.6."]}, "run_times": {"this_property": ["r²SCAN single point with band energies, 4 runs (5 atoms, 512 k-points): from 16 s (bands at 89 k-points) to 39 s (bands at 320 k-points) on 4 vCPUs (AMD EPYC), summing to 1.8 min.", "r²SCAN single point with band energies (5 atoms, 512 k-points, bands at 444 k-points): 9 s on 16 vCPUs (AMD EPYC).", "BoltzTraP2, band interpolation and Boltzmann transport, 3 runs (5 atoms, 5 bands): from 8 s (89 irreducible k-points) to 11 s (180 irreducible k-points) on 4 vCPUs (AMD EPYC), summing to 28 s.", "Together these used 11 vCPU-minutes."]}}